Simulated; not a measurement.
{"formula": "Mg3Ag8", "space_group": "C2/m", "property": "plasma frequency and Fermi velocity", "method": {"name": "r²SCAN", "program": "The DFT code and BoltzTraP2 26.3.1", "known_error": "In our tests on 28 metals, its plasma frequencies missed the measured ones by 13% in the median and were mostly too high, most of all in the magnets Fe and FeSn, at 1.7 and 2.6 times the measured."}, "notes": ["BoltzTraP2 interpolated the bands from 6401 irreducible k-points. The sums over the Fermi surface are at 300 K, without spin–orbit coupling. The plasma frequency is Drude's, unscreened. All electrons are taken to have one mean free path λ, which isn't calculated. Correlations that make electrons heavier are left out."], "values": {"plasma_frequency_eV": 7.9, "rms_fermi_velocity_1e5_m_per_s": 12.3, "resistivity_times_mean_free_path_1e-16_ohm_m2": 9.96, "lowest_plasma_frequency_eV": 7.35, "highest_plasma_frequency_eV": 8.57, "resistivity_times_mean_free_path_along_best_axis_1e-16_ohm_m2": 8.65, "resistivity_times_mean_free_path_along_worst_axis_1e-16_ohm_m2": 11.0}, "structure": {"cell": {"a": 9.29, "b": 4.062, "c": 10.535, "beta": 104.55}, "sites": [["Mg", "2a", 0, 0, 0], ["Mg", "4i", 0.0971, 0, 0.6421], ["Ag", "4i", 0.1801, 0, 0.2723], ["Ag", "4i", 0.2735, 0, 0.9103], ["Ag", "4i", 0.3659, 0, 0.5452], ["Ag", "4i", 0.4546, 0, 0.1815]], "relaxed_in": "r²SCAN", "starting_structure": "a calculated one from the Alexandria database"}, "ground_state": {"method": "r²SCAN", "program": "dft", "energy_above_hull_meV_per_atom": 3, "magnetic_order": "none"}, "notes_on_the_results": {"notes": ["The plasma frequency is 8.57 eV at 7° from a, 7.73 along b and 7.35 at 7° from the normal to the ab plane, with a root mean square of 7.90. On their own k-mesh, these sums have 0.28 states per eV and atom at the Fermi level.", "The resistivity times λ is 8.65 × 10⁻¹⁶ Ω m² at 6° from the normal to the bc plane, 10.5 along b and 11.0 at 6° from c, with a harmonic mean of 9.96."]}, "run_times": {"this_property": ["r²SCAN single point with band energies, 18 runs (11 atoms, 288 k-points): from 12 s (bands at 128 k-points) to 32 s (bands at 800 k-points) on 16 vCPUs (AMD EPYC), summing to 7.3 min.", "BoltzTraP2, band interpolation and Boltzmann transport, 4 runs (11 atoms, 7 bands): from 16 s (827 irreducible k-points) to 34 s (2,240 irreducible k-points) on 4 vCPUs (AMD EPYC), summing to 88 s.", "BoltzTraP2, band interpolation and Boltzmann transport (11 atoms, 7 bands, 6,401 irreducible k-points): 1.8 min on 32 vCPUs (AMD EPYC).", "Together these used 3.0 vCPU-hours."]}}